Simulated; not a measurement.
{"formula": "TiRhBi", "space_group": "F-43m", "property": "infrared spectrum", "method": {"name": "r²SCAN, from the harmonic vibrations at Γ and the Born charges", "program": "dft", "known_error": "In our tests of r²SCAN on 200 measured infrared and Raman lines of 41 crystals, half of the frequencies were within 1.6% and nine in ten within 7%, soft ones worst, but no intensity was compared with a measurement."}, "notes": ["By symmetry, the optical modes are 2T2, seen in both Raman and infrared spectra.", "Only a few kinds of bond are examined in naming a mode's motion, so it may also stretch others.", "The lines are at their harmonic, transverse frequencies. Stability away from Γ wasn't calculated. Intensities are areas, averaged over directions and for a mole of the formula as it's written. A relative one has the largest as 100. Only the main shares of the kinetic energy are given.", "The values leave out spin–orbit coupling."], "caution": "The crystal's structure or ground state is in some doubt; see the notes after the results.", "structure": {"cell": {"a": 6.231}, "sites": [["Ti", "4a", 0, 0, 0], ["Rh", "4c", 0.25, 0.25, 0.25], ["Bi", "4b", 0.5, 0.5, 0.5]], "relaxed_in": "r²SCAN", "starting_structure": "a calculated one from the Open Quantum Materials Database"}, "values": {"infrared_active_lines": 2, "strongest_line_cm-1": 208, "its_intensity_km_per_mol": 1364, "total_intensity_km_per_mol": 1407, "highest_polar_longitudinal_frequency_cm-1": 251, "lines": [{"frequency_cm-1": 179, "symmetry": "T2", "relative_intensity": 3, "raman_active": true, "kinetic_energy": "Bi 41%, Rh 30%, Ti 29%", "motion": "stretches Rh–Bi"}, {"frequency_cm-1": 208, "symmetry": "T2", "relative_intensity": 100, "raman_active": true, "kinetic_energy": "Ti 57%, Rh 42%"}]}, "ground_state": {"method": "r²SCAN", "program": "dft", "energy_above_hull_meV_per_atom": 0, "magnetic_order": "none"}, "notes_on_the_results": {"notes": ["The Born charges, as means over directions and each element's atoms, are 3.13 for Ti, −5.15 for Rh and 2.02 for Bi. A flat surface's strongest phonon polariton, at which the permittivity is −1, lies at 249 cm⁻¹.", "The remaining notes are on the crystal's structure and ground state.", "Spin–orbit coupling narrows the gap in r²SCAN little, if at all. In our tests on such compounds of Pb, Bi or Po, that gap was typically 20 to 30% narrower than HSE06's, which may itself be too wide."]}, "run_times": {"this_property": ["r²SCAN DFPT Γ-point phonons, permittivity and Born charges with their ground state (3 atoms, 6×6×6 k-mesh, further k-points of its own for the field's response): 14 s on 4 vCPUs (AMD EPYC)."]}}